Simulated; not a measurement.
{"formula": "ScVO4", "space_group": "I4_1/amd", "property": "point defect", "of": {"defect": "V vacancy"}, "method": {"name": "HSE06 supercell at one k-point, with the atoms relaxed from where r²SCAN left them after a search in PBEsol, and corrected for its size, with r²SCAN's changes of energy in a larger supercell of 192 atoms", "program": "VASP 6.6.1, with our DFT code for the band gap and the permittivities, and pydefect 0.10.1 for the correction", "known_error": "This sort of defect wasn't checked systematically, but donors' levels deeper than 0.1 eV were 0.3 eV from measured ones on average, and anion vacancies' 0.5 eV; those tests had no larger supercell and no relaxation in the hybrid."}, "notes": ["Charges from +3 to −5 were calculated, in a supercell of 72 atoms whose images lie 9.6 Å apart. There, at one mean-value k-point, away from Γ, VASP relaxed 62 defect structures with PBEsol, and then, with r²SCAN, the best at each charge that the defect held. A relaxation stops, often at its first step in the second functional, once it is predicted to gain under 4 meV more in the first or 8 meV in the second, and that gain is counted. One that runs out of steps may have up to 50 meV left. The size correction (after Kumagai and Oba) uses a static permittivity of 13 to 28 by axis.", "Only the nearest neighbours are listed, so longer bonds may be left out.", "The remaining notes are on the crystal's structure and ground state.", "In our tests on thirteen oxides of pentavalent V, the gap in r²SCAN was from 13% narrower than the measured one to 30% wider, and more often wider."], "caution": "Some of these results are doubtful; see the notes after them.", "values": {"host_band_gap_eV": 4.24, "stable_charges": [3, 2, 1, -1, -2, -3, -5], "further_charges_may_be_stable": true, "transition_levels": [{"charges": "+3/+2", "above_valence_band_eV": 0.9, "below_conduction_band_eV": 3.35}, {"charges": "+2/+1", "above_valence_band_eV": 1.65, "below_conduction_band_eV": 2.6}, {"charges": "+1/-1", "above_valence_band_eV": 2.72, "below_conduction_band_eV": 1.53}, {"charges": "-1/-2", "above_valence_band_eV": 3.21, "below_conduction_band_eV": 1.03}, {"charges": "-2/-3", "above_valence_band_eV": 3.34, "below_conduction_band_eV": 0.91}, {"charges": "-3/-5", "above_valence_band_eV": 3.41, "below_conduction_band_eV": 0.83}], "capture_of_a_carrier": {"charge_before": 2, "captures": "electron", "zero_phonon_line_eV": 2.6, "relaxation_energy_eV": 1.67, "mean_phonon_energy_meV": 74, "huang_rhys_factor": 22.5, "classical_barrier_to_nonradiative_capture_eV": 0.13, "emission_peak_if_radiative_eV": 0.92, "emission_width_at_300_K_eV": 0.88}}, "structure": {"origin_choice": 2, "cell": {"a": 6.781, "c": 6.116}, "sites": [["Sc", "4a", 0, 0.75, 0.125], ["V", "4b", 0, 0.25, 0.375], ["O", "16h", 0, 0.0571, 0.197]], "relaxed_in": "r²SCAN", "starting_structure": "a measured one from the Crystallography Open Database"}, "ground_state": {"method": "r²SCAN", "program": "our DFT code", "energy_above_hull_meV_per_atom": 0, "magnetic_order": "none"}, "notes_on_the_results": {"notes": ["VASP then relaxed the perfect cell and nine of the defect's structures in HSE06, on the same lattice. The perfect cell's atoms moved by up to 0.01 Å, which gained 0.13 eV, and the defect's structures were given the same moves beforehand. The valence-band top is the perfect cell's highest level, moved by r²SCAN's step from its k-point to the true top. The gap of 4.24 eV is HSE06's by our DFT code on r²SCAN's structure, plus the 0.08 eV by which relaxing widened it at the cell's k-point.", "With r²SCAN, VASP also relaxed the states that are stable or nearly so in a larger supercell, of 192 atoms whose images lie 13.6 Å apart, and corrected them likewise. That changed their energies by +0.21 eV at +3, +0.14 eV at +2, +0.09 eV at +1, +0.05 eV at 0, +0.04 eV at −1, −0.04 eV at −2, −0.08 eV at −3, +0.31 eV at −4 and +0.58 eV at −5. HSE06 wasn't run in that cell, and its energies at those charges are given the same changes. A still larger cell might move a level by up to as much again, either way.", "As the Fermi level rises through the gap, the defect's charge goes from +3 to +2, then +1, then −1, then −2, then −3, then −5. (+3/+2) lies 0.90 eV above the valence-band top and 3.35 eV below the conduction-band bottom. (+2/+1) lies 1.65 eV above the valence-band top and 2.60 eV below the conduction-band bottom. (+1/−1) lies 2.72 eV above the valence-band top and 1.53 eV below the conduction-band bottom. It takes more than one electron at once (negative U), and there the charge 0 lies 0.10 eV higher. (−1/−2) lies 3.21 eV above the valence-band top and 1.03 eV below the conduction-band bottom. (−2/−3) lies 3.34 eV above the valence-band top and 0.91 eV below the conduction-band bottom. (−3/−5) lies 3.41 eV above the valence-band top and 0.83 eV below the conduction-band bottom. It takes more than one electron at once (negative U), and there the charge −4 lies 0.39 eV higher.", "Counting from the valence-band top, the study from r²SCAN's energies, in HSE06's gap of 4.16 eV on r²SCAN's structure, has (+3/+2) at 0.78 eV; (+2/+1) at 1.83 eV; (+1/−1) at 2.47 eV; (−1/−2) at 3.06 eV; (−2/−3) at 3.10 eV; (−3/−5) at 3.31 eV.", "At a charge of −5, its 4 nearest O (at first 1.69 Å away) move about 0.1 Å outwards. At a charge of −3, its 4 nearest O (at first 1.69 Å away) move by up to 0.1 Å outwards and 0.3 Å inwards, and two O have formed a bond of 1.46 Å. At a charge of −2, with one unpaired electron and 90% of the atoms' spin on two O, one O atom nearby moves 1.8 Å, and then has 1 O at 1.32 Å. At a charge of −1, one O atom nearby moves 1.8 Å, into the empty site, and then has 2 O at 1.42 to 1.46 Å. At a charge of +1, one O atom nearby moves 1.6 Å, into the empty site, and then has 2 O at 1.41 Å, while one other O atom moves 1.6 Å towards the site, and 4 atoms have between them formed 3 O–O bonds of 1.41 Å.", "The defect's own relaxation in HSE06 gained 0.20 eV at +3, 0.07 eV at +2, 0.04 eV at +1, 0.08 eV at 0, 0.03 eV at −1, 0.10 eV at −2, 0.04 eV at −3, 0.04 eV at −4 and 0.05 eV at −5.", "At a charge of +2 the defect can capture an electron from the conduction-band bottom, which frees 2.60 eV. The atoms then move, by 3.8 amu^½ Å in mass-weighted distance, and give 1.67 eV to phonons, so the emission peaks at 0.92 eV. Of that relaxation, 0.32 eV is the correction for the cell's size, mostly for the ions' polarisation beyond it. The motion and its forces are only those within the cell. By the forces that set off that motion, the phonons' mean energy is 74 meV, and so the Huang–Rhys factor is 22. That makes the band 0.83 eV wide at half its height in the cold, and 0.88 eV at 300 K. The two states' parabolas cross 0.13 eV up, which is the classical barrier to capture without light. Any error in HSE06's gap passes into these energies. Stiff modes rule the phonons' mean energy, so the Huang–Rhys factor is a lower bound. In our one test, HSE06 put the emission of C in GaN 0.6 eV too low.", "At a charge of −3 or above, the vacancy's holes can bond the anions around it in many ways. So further starting structures brought those anions together, or moved one towards the empty site. The most promising new structures, if any, were also relaxed in r²SCAN, and count where it finds them clearly lower. A still lower one isn't ruled out. At a charge of −5 the correction for the cell's size is 3.4 eV. It takes the charge as a point, and hasn't been tested here at so high a charge, so what rests on that state is less sure than usual.", "The study in r²SCAN has these doubts, which the hybrid hasn't tested. With the Fermi level at the conduction-band bottom, Sc on V's site and a distant vacancy of Sc together cost 1.8 eV less, so there this vacancy may turn into such a pair.", "The charge −2 is stable by only 0.06 eV, which is within this method's error, so it may not be stable at all. In such a compound of V, HSE06's gap may be too wide as well as too narrow, and the levels' depths err with it."]}, "run_times": {"this_property": ["Our DFT code, r²SCAN single point (12 atoms, 4×4×4 k-mesh): 4 s on 4 vCPUs (Intel Xeon).", "Our DFT code, HSE06 single point (12 atoms, 32 k-points): 7 s on 16 vCPUs (AMD EPYC).", "Our DFT code, r²SCAN single point with band energies (12 atoms, 5×5×5 k-mesh, bands at 4 k-points): 4 s on 4 vCPUs (Intel Xeon).", "Our DFT code, r²SCAN DFPT Γ-point phonons, permittivity and Born charges with their ground state (12 atoms, 4×4×4 k-mesh, further k-points of its own for the field's response): 4 s on one H100 GPU.", "pydefect, finite-size charge corrections, 91 runs: 2 to 3 s each on 4 vCPUs, summing to 3.7 min.", "Its runs, timed or not, include those on the perfect crystal, and the semilocal search for the defect's structures."]}}